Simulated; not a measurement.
{"formula": "CsErCdTe3", "space_group": "Cmcm", "property": "point defect", "of": {"defect": "Cd on Er's site"}, "method": {"name": "DD-RSH-CAM supercell at one k-point, with the atoms held where r²SCAN+rVV10 left them after a search in PBEsol, and corrected for its size", "program": "VASP 6.6.1, with our DFT code for the band gap and the permittivities, and pydefect 0.10.1 for the correction"}, "notes": ["Charges from +1 to −1 were calculated, in a supercell of 48 atoms whose images lie 10.7 Å apart. There, at one mean-value k-point, away from Γ, VASP relaxed nine defect structures with PBEsol, and then, with r²SCAN+rVV10, the best at each charge that the defect held. A relaxation stops, often at its first step in the second functional, once it is predicted to gain under 4 meV more in the first or 8 meV in the second, and that gain is counted. One that runs out of steps may have up to 50 meV left. The size correction (after Kumagai and Oba) uses a static permittivity of 7.3 to 14.3 by axis.", "VASP then ran DD-RSH-CAM on four of the defect's structures and on the perfect cell, with the atoms held. Those are the states that were stable in r²SCAN or might become so, and the hybrid hasn't tested any other charge. The valence-band top is the perfect cell's highest level, moved by r²SCAN's step from its k-point to the true top, and the gap of 2.6 eV is DD-RSH-CAM's by our DFT code. These values leave out spin–orbit coupling, which narrows the ground state's gap by 0.26 eV. The 4f electrons of Er are held in the core, so any band edge, level or trapping that they would bring is left out. DD-RSH-CAM's share of exact exchange falls from 100% at short range to 16% at long range, which is the inverse of the crystal's electronic permittivity, and is half way between at 0.4 Å.", "This Cd has no valence electron left to give once the defect's charge is −1, so at +1 the further holes are on the host's atoms. Only the nearest neighbours are listed, so longer bonds may be left out.", "The remaining notes are on the crystal's structure and ground state.", "Er is calculated as trivalent, with its 4f electrons held in the core, so their moment and levels are left out. Its PAW file is pslibrary's, regenerated with an added f projector that was set by agreement with VASP.", "The gap in r²SCAN+rVV10 is typically 20 to 30% too narrow, by our tests.", "With spin–orbit coupling a gap in r²SCAN+rVV10 is usually too narrow, so it needn't be nearer the real one than the gap without.", "The ground state's values with spin–orbit coupling are our DFT code's without it, plus the changes that VASP finds in r²SCAN, since our DFT code can't add it with our PAW files that hold 4f electrons in the core."], "caution": "Some of these results are doubtful; see the notes after them.", "structure": {"cell": {"a": 4.465, "b": 16.732, "c": 11.707}, "sites": [["Cs", "4c", 0, 0.2511, 0.25], ["Er", "4a", 0, 0, 0], ["Cd", "4c", 0, 0.5416, 0.25], ["Te", "4c", 0, 0.9362, 0.25], ["Te", "8f", 0, 0.3762, 0.5435]], "relaxed_in": "r²SCAN+rVV10", "starting_structure": "a measured one from the Crystallography Open Database"}, "values": {"host_band_gap_eV": 2.55, "stable_charges": [1, 0, -1], "further_charges_may_be_stable": true, "transition_levels": [{"charges": "+1/0", "above_valence_band_eV": 0.39, "below_conduction_band_eV": 2.16}, {"charges": "0/-1", "above_valence_band_eV": 0.41, "below_conduction_band_eV": 2.15}]}, "ground_state": {"method": "r²SCAN+rVV10", "program": "our DFT code", "energy_above_hull_meV_per_atom": 0, "magnetic_order_without_4f_moments": "none"}, "notes_on_the_results": {"notes": ["As the Fermi level rises through the gap, the defect's charge goes from +1 to 0, then −1. (+1/0) lies 0.39 eV above the valence-band top and 2.16 eV below the conduction-band bottom. (0/−1) lies 0.41 eV above the valence-band top and 2.15 eV below the conduction-band bottom.", "Counting from the valence-band top, the study from r²SCAN+rVV10's energies, in HSE06's gap of 2.2 eV, has (0/−1) at 0.40 eV. That puts (0/−1) 1.80 eV below HSE06's conduction-band bottom. That study's energy at a charge of 0 isn't plain r²SCAN's, whose self-interaction tends to spread a carrier. The trapped hole's energy is taken from its orbital, as calculated in the same structure without that carrier.", "At a charge of −1, it has 6 Te at 3.03 to 3.21 Å and 4 Cd at 3.74 Å, where Er had 6 Te at 3.09 to 3.12 Å and 4 Cd at 3.75 Å. At a charge of 0, with one unpaired electron and 91% of the atoms' spin on two Te, it has 6 Te at 2.91 to 3.29 Å and 2 Cd at 3.52 to 3.58 Å, where Er had 6 Te at 3.09 to 3.12 Å and 4 Cd at 3.75 Å (of which 2 Cd are now 3.96 to 4.05 Å away), and lies 0.4 Å off the site. At a charge of +1, it has 6 Te at 2.82 to 3.30 Å and 2 Cd at 3.39 to 3.46 Å, where Er had 6 Te at 3.09 to 3.12 Å and 4 Cd at 3.75 Å (of which 2 Cd are now 4.20 to 4.30 Å away), and lies 0.7 Å off the site, and 2 Te atoms have moved 0.7 Å towards the defect's site, and two Te have formed a bond of 2.82 Å.", "With self-interaction taken out, the study in r²SCAN traps a hole 0.40 eV from the valence-band top, at a charge of 0. Methods can differ by half an eV or more on such a carrier, even on one structure.", "No starting structure put a second hole into the first one's distortion, so a state with two may lie lower than any here, which would deepen its level or add one.", "The charge 0 is stable by only 0.01 eV, which is within this method's error, so it may not be stable at all.", "The remaining notes are on the crystal's structure and ground state.", "The ground state's band edges weren't searched for again with spin–orbit coupling, so its gap with that may be too wide."], "on_the_method": {"known_error": "This sort of defect wasn't checked systematically, but donors' levels deeper than 0.1 eV were 0.4 eV from measured ones on average, and anion vacancies' 0.2 eV."}}, "run_times": {"this_property": ["Our DFT code, r²SCAN DFPT permittivity and Born charges with their ground state (12 atoms, 48 k-points, 256-point k-mesh for the field's response in a reduced basis): 3.3 min on 16 vCPUs (AMD EPYC).", "Our DFT code, RPA@r²SCAN dielectric matrix at one q-point with its ground state (12 atoms, 3 k-points, 1,824 empty bands, 150 eV screening cutoff): 2.1 min on 16 vCPUs (Intel Xeon).", "Our DFT code, DD-RSH-CAM single point (12 atoms, 24 k-points): 4.5 min on 16 vCPUs (Intel Xeon).", "Our DFT code, DD-RSH-CAM's screened stand-in single point with band energies (12 atoms, 24 k-points, bands at 1 k-point): 2.8 min on 16 vCPUs (AMD EPYC).", "Our DFT code, r²SCAN single point, 2 runs (12 atoms): 7 s (24 k-points) and 13 s (120 k-points) on 4 vCPUs (AMD EPYC).", "Our DFT code, r²SCAN single point with band energies (12 atoms, 24 k-points, bands at 48 k-points): 9 s on 16 vCPUs (AMD EPYC).", "Our DFT code, r²SCAN single point with band energies, 2 runs (12 atoms): 7 s (24 k-points, bands at 8 k-points) and 11 s (81 k-points, bands at 4 k-points) on 4 vCPUs (AMD EPYC).", "Our DFT code, HSE06 single point with band energies (12 atoms, 24 k-points, bands at 1 k-point): 2.1 min on 16 vCPUs (Intel Xeon).", "Our DFT code, r²SCAN DFPT Γ-point phonons, permittivity and Born charges with their ground state (12 atoms, 48 k-points, 256-point k-mesh for the field's response in a reduced basis): 13 min on 16 vCPUs (Intel Xeon).", "pydefect, finite-size charge corrections, 15 runs: 2 to 3 s each on 4 vCPUs (AMD EPYC), summing to 41 s.", "Its runs, timed or not, include those on the perfect crystal, and the semilocal search for the defect's structures."]}}